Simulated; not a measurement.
{"formula": "Sr4AlTaO8", "space_group": "Cmmm", "property": "surface energy and band edges", "of": {"face": "(1 0 1)", "termination": "Sr4AlTaO8, with Sr4AlTaO8 at 1.93 Å beneath it as cut"}, "method": {"name": "r²SCAN on a slab, with HSE06 for the band edges that are marked so", "program": "dft", "known_error": "In our tests on ten faces, ionisation energies were on average 0.4 eV off in HSE06 and 0.8 in r²SCAN, and up to 1.1 and 1.7 too low (MgO), and seven faces' affinities 0.3 and 0.4 eV off on average, and up to 0.9 and 1.2; the surface energy is untested."}, "notes": ["The band edges are the crystal's own, and leave out the face's states in the gap.", "The cut breaks 24.5 Sr–O (2.66 to 2.74 Å), 2.0 Al–O (1.91 Å) and 2.0 Ta–O (1.96 Å) bonds per nm², for the two new faces together.", "The slab is bare and stoichiometric. A learned potential (PET-OMat) chose its cut and starting positions, from which r²SCAN relaxed it, with its middle held. A reconstruction may have been missed.", "The values leave out spin–orbit coupling.", "The remaining notes are on the crystal's structure and ground state.", "In a wide-gap oxide of Ti, V, Nb, Ta, Mo or W, the gap in r²SCAN is typically 0 to 15% below the measured edge of absorption, by our tests."], "caution": "Some of these results are doubtful; see the notes after them.", "structure": {"cell": {"a": 5.476, "b": 12.657, "c": 5.464}, "sites": [["Sr", "4i", 0, 0.3502, 0], ["Sr", "4j", 0, 0.1448, 0.5], ["Al", "2a", 0, 0, 0], ["Ta", "2c", 0.5, 0, 0.5], ["O", "4i", 0, 0.1555, 0], ["O", "4j", 0, 0.3405, 0.5], ["O", "8o", 0.2461, 0, 0.2469]], "relaxed_in": "r²SCAN", "starting_structure": "a guess, made by putting other elements into another crystal's structure, and relaxing or resizing it with learned potentials", "slab": {"atoms": 126, "thickness_A": 17.4, "surface_cell": {"a": 7.74, "b": 12.66, "gamma": 90.0}}}, "values": {"surface_energy_J_per_m2": 1.25, "ionisation_energy_eV": 4.51, "electron_affinity_eV": 0.58, "ionisation_energy_hse06_eV": 5.16, "electron_affinity_hse06_eV": 0.19, "gap_at_face_eV": 3.07, "filled_surface_states_above_valence_top_eV": 0.45, "empty_surface_states_below_conduction_bottom_eV": 0.41, "tensile_surface_stress_averaged_over_directions_N_per_m": 2.0, "outer_atoms_move_out_from_slab_middle_A": {"O": {"least": -0.21, "greatest": 0.11}, "Sr": -0.13, "Ta": -0.09, "Al": -0.14}}, "ground_state": {"method": "r²SCAN", "program": "dft", "energy_above_hull_meV_per_atom": 0, "magnetic_order": "none"}, "notes_on_the_results": {"notes": ["The lowest of the face's empty states lies only 0.99 eV under the vacuum level, and so may reach well outside the face."]}, "run_times": {"this_property": ["The learned potential PET-OMat, first guess at the structure, which DFT may not use (14 atoms): 10 s on 4 vCPUs (AMD EPYC).", "The learned potential PET-OMat, screening and relaxations of candidate slabs, 3 runs (at most 128 atoms): from 93 s (1 face) to 10 min (14 faces) on 16 vCPUs (AMD EPYC), summing to 14 min.", "r²SCAN relaxation in a fixed cell, 6 runs (cell with vacuum): from 10 s (28 atoms, 9 k-points, 4 steps) to 87 s (126 atoms, 6 k-points, 7 steps) on 16 vCPUs (AMD EPYC), summing to 3.7 min.", "r²SCAN single point, 7 runs: from 10 s (14 atoms, 4×4×4 k-mesh) to 47 s (42 atoms, 16 k-points, cell with vacuum) on 4 vCPUs (AMD EPYC), summing to 2.9 min.", "r²SCAN single point, 5 runs (cell with vacuum): from 15 s (42 atoms, 9 k-points) to 89 s (126 atoms, 6 k-points) on 16 vCPUs (AMD EPYC), summing to 3.0 min.", "r²SCAN single point with band energies, 3 runs (cell with vacuum): from 36 s (42 atoms, 16 k-points, bands at 28 k-points) to 3.2 min (126 atoms, 6 k-points, bands at 14 k-points) on 16 vCPUs (AMD EPYC), summing to 4.9 min.", "r²SCAN single point with band energies (14 atoms, 36 k-points, bands at 1 k-point): 9 s on 4 vCPUs (AMD EPYC).", "HSE06 single point with band energies (14 atoms, 36 k-points, bands at 5 k-points): 13 s on 16 vCPUs (AMD EPYC).", "HSE06 single point, 3 runs (cell with vacuum): from 19 s (28 atoms, 9 k-points) to 83 s (84 atoms, 2 k-points) on 16 vCPUs (AMD EPYC), summing to 2.3 min.", "Together these used 7.7 vCPU-hours.", "These runs were for 3 cuts of its faces together."]}}